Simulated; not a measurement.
{"formula": "K2ErBiTe4", "space_group": "P2/m", "property": "relaxed structure and formation energy", "method": {"name": "r²SCAN+rVV10", "program": "Our DFT code, and our DFT code for spin–orbit coupling"}, "notes": ["A learned potential took the relaxation's first steps, and DFT finished it. No distortion of lower symmetry was looked for, except any that an order of spins or orbitals brings, so the crystal may be unstable against one.", "The values with spin–orbit coupling rest on a further run, with no atom moved. All the others leave it out. In our tests on four compounds of Pb, formation energies lay 0.12 eV per atom below measured enthalpies on average without the coupling, and 0.03 below with it.", "The hull is built from a list of measured and predicted phases of these elements, in the same method. Most of those were relaxed by a learned potential and then loosely by DFT, which in a few left the potential's cell as it was.", "A label such as K1 counts that element's sites, in the structure's order.", "Our list of phases has no other structure of this formula, so none was compared.", "Er is calculated as trivalent, with its 4f electrons held in the core, so their moment and levels are left out. Its PAW file is pslibrary's, regenerated with an added f projector that was set by agreement with VASP.", "Without spin–orbit coupling, the gap in r²SCAN+rVV10 of a compound of Pb, Bi or Po can be far wider than the real one, as it is in PbTe and Bi₂Te₃.", "With spin–orbit coupling a gap in r²SCAN+rVV10 is usually too narrow, so it needn't be nearer the real one than the gap without."], "structure": {"cell": {"a": 7.802, "b": 4.472, "c": 8.506, "beta": 107.55}, "sites": [["K", "1a", 0, 0, 0], ["K", "1e", 0.5, 0.5, 0], ["Er", "1f", 0, 0.5, 0.5], ["Bi", "1g", 0.5, 0, 0.5], ["Te", "2m", 0.2306, 0, 0.7099], ["Te", "2n", 0.2554, 0.5, 0.2868]], "relaxed_in": "r²SCAN+rVV10", "before_relaxation": {"source": "a calculated one from the Alexandria database", "space_group": "P2/m", "cell": {"a": 7.908, "b": 4.511, "c": 8.651, "beta": 107.28}, "sites": [["K", "1a", 0, 0, 0], ["K", "1e", 0.5, 0.5, 0], ["Er", "1f", 0, 0.5, 0.5], ["Bi", "1g", 0.5, 0, 0.5], ["Te", "2m", 0.2293, 0, 0.7068], ["Te", "2n", 0.256, 0.5, 0.2901]]}}, "values": {"formation_energy_eV_per_atom": -1.177, "energy_above_hull_meV_per_atom": 4, "band_gap_eV": 1.94, "gap_is_direct": false, "least_direct_gap_eV": 1.99, "density_g_per_cm3": 5.66, "volume_Å3_per_atom": 35.37, "magnetic_order_without_4f_moments": "none", "formation_energy_with_spin_orbit_eV_per_atom": -1.139, "band_gap_with_spin_orbit_eV": 1.22, "least_direct_gap_with_spin_orbit_eV": 1.28, "dimensions_of_bonding": 3, "is_polar": false, "nearest_neighbours_Å": {"Er–Te": 3.07, "Bi–Te": 3.14, "K–Te": 3.46}, "neighbours": {"K1": "6 Te at 3.46 Å [KTe₆ octahedron, angles 79 to 101°]", "K2": "6 Te at 3.52 Å [KTe₆ octahedron, angles 79 to 101°]", "Er": "6 Te (2 at 3.07 and 4 at 3.08 Å) [ErTe₆ octahedron, angles 87 to 93°]", "Bi": "6 Te at 3.14 Å [BiTe₆ octahedron, angles 86 to 94°]", "Te1": "2 Er at 3.08 Å, 1 Bi at 3.14 Å and 3 K (1 at 3.46 and 2 at 3.52 Å)", "Te2": "1 Er at 3.07 Å, 2 Bi at 3.14 Å and 3 K (2 at 3.46 and 1 at 3.52 Å)"}, "lowest_mixture_of_other_formulas": [{"formula": "KBiTe2", "space_group": "R-3m", "share_of_atoms": 0.5, "formation_energy_eV_per_atom": -0.729, "structure_is_by_analogy": true}, {"formula": "KErTe2", "space_group": "R-3m", "share_of_atoms": 0.5, "formation_energy_eV_per_atom": -1.633, "structure_is_from": "the Materials Project"}], "energy_above_that_mixture_meV_per_atom": 4}, "notes_on_the_results": {"notes": ["Through its 6 Te, Er shares edges with 2 Er and 4 Bi. Through its 6 Te, Bi shares edges with 4 Er and 2 Bi. That count leaves out K.", "The formation energy is relative to bcc K, hcp Er (with weak ferromagnetic 5d moments in r²SCAN+rVV10; another order or stacking of that metal may lie slightly lower), rhombohedral Bi and trigonal Te.", "Formation energies here have false steps from one lanthanide to the next. The energy above the hull mostly cancels these steps. These calculations overstate the lanthanides' contraction. In our r²SCAN tests against measured cells, insulators' volumes were typically 2% too large with Pr or Nd and 1 to 2% too small with Dy to Tm, against 0.5% too large with Y, La or Lu.", "No moments survive from a start with parallel spins.", "The band gap is indirect, from Γ to the zone-boundary point k = (0.5, 0, 0). The least direct gap lies at the zone-boundary point k = (0.5, 0, 0). Here k is in the reciprocal axes of the conventional cell.", "The earlier builds can't add it with PAW files that hold 4f electrons in the core. The two runs' gaps are 1.21 eV with the coupling and 1.93 eV without it, and the gap that is given adds that change to the ground state's own."], "on_the_method": {"known_error": "On compounds with a large volume per atom in our tests, it missed measured formation enthalpies by 0.06 eV per atom and volumes by 1.7% on average. Its competing phases and elements may have used any of our builds. Put on one zero, their energies agreed within 0.13 meV per atom in nine of ten, but about one magnetic run in fifty ended in another state."}}, "run_times": {"relaxation_and_ground_state": ["The learned potential PET-OMat, first guess at the structure, which DFT may not use (8 atoms): 9 s on 4 vCPUs (AMD EPYC).", "Our DFT code, r²SCAN+rVV10 single point (8 atoms, 32 k-points, spin-polarised): 27 s on 4 vCPUs (Intel Xeon).", "Our DFT code, r²SCAN+rVV10 relaxation (8 atoms, 32 k-points, 6 steps): 27 s on 4 vCPUs (Intel Xeon).", "Our DFT code, r²SCAN+rVV10 relaxation (8 atoms, 140 k-points, 4 steps): 17 s on 16 vCPUs (Intel Xeon).", "Our DFT code, r²SCAN+rVV10 single point with band energies (8 atoms, 32 k-points, bands at 96 k-points): 13 s on 16 vCPUs (Intel Xeon).", "Our DFT code, r²SCAN+rVV10 single point with band energies, 2 runs (8 atoms, 32 k-points): 15 s (bands at 6 k-points) and 20 s (bands at 27 k-points) on 4 vCPUs (Intel Xeon).", "Our DFT code, r²SCAN+rVV10 single point with band energies (8 atoms, 24 k-points, bands at 12 k-points): 11 s on 4 vCPUs (Intel Xeon).", "Our DFT code, r²SCAN+rVV10+SOC single point with band energies (8 atoms, 24 k-points, bands at 12 k-points, with a search for the band edges over many further k-points): 2.3 min on 4 vCPUs (Intel Xeon).", "Together these used 25 vCPU-minutes."]}}